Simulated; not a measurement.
{"formula": "Zr2NiGe", "space_group": "P2_1/m", "property": "Bader charges", "method": {"name": "r²SCAN, with Bader's analysis of the density", "program": "our DFT code", "known_error": "In our tests on over 100 crystals, our DFT code's and VASP's mean charges of an element differed by 0.01 e in the median, and by about 0.3 e at most, in perchlorates, where our DFT code's match a calculation with all the electrons."}, "notes": ["A Bader charge is not an oxidation state: in a salt it's usually smaller, and in an alloy it also counts how the atoms share the space.", "Our own script averages the atoms' charges, and gives any maximum of the density on a bond between two like atoms of a non-metal or metalloid to those atoms.", "Electrons between the atoms, as in an electride, count as an atom's unless the density has a maximum there."], "structure": {"cell": {"a": 5.407, "b": 3.747, "c": 7.577, "beta": 110.99}, "sites": [["Zr", "2e", 0.2095, 0.25, 0.4393], ["Zr", "2e", 0.2169, 0.25, 0.9152], ["Ni", "2e", 0.6533, 0.25, 0.2956], ["Ge", "2e", 0.6584, 0.25, 0.7918]], "relaxed_in": "r²SCAN", "starting_structure": "a calculated one from the Alexandria database"}, "values": {"mean_charges_e": {"Zr": 1.48, "Ni": -1.47, "Ge": -1.48}, "mean_basin_volumes_Å3": {"Zr": 15.2, "Ni": 18.9, "Ge": 22.3}}, "ground_state": {"method": "r²SCAN", "program": "our DFT code", "energy_above_hull_meV_per_atom": 44, "magnetic_order": "none"}, "run_times": {"this_property": ["Our DFT code, r²SCAN single point with Bader charges (8 atoms, 630 k-points): 20 s on 16 vCPUs (AMD EPYC)."]}}